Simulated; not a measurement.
{"formula": "K2PoTeO6", "space_group": "Fm-3m", "property": "refractive index and optical absorption", "method": {"name": "r²SCAN by independent particles, moved to HSE06's gap, without excitons, local fields, phonons or spin–orbit coupling", "program": "dft", "known_error": "In our tests on 54 crystals with direct gaps over 1.2 eV, it missed the refractive index measured below the gap by 3% on average, while Abbe numbers were about a quarter too high, and absorption near the edge was often only half the measured."}, "notes": ["If p, d or f levels of Po and Te form a band edge, spin–orbit coupling mixes them, which can brighten a weak or forbidden transition, though not one that parity forbids.", "The onsets share the error of HSE06's gap. We have no test against measurement on compounds of Po or At, and in our tests on 56 of Tl, Pb or Bi, HSE06 without spin–orbit coupling missed the measured gap by 0.5 eV on average, and was usually too wide.", "The remaining notes are on the crystal's structure and ground state.", "Nearly all the compounds of Po from which the hull is built are copies of like elements' compounds, so a missing competing phase is likelier than usual.", "Without spin–orbit coupling, the gap in r²SCAN of a compound of Pb, Bi or Po can be far wider than the real one, as it is in PbTe and Bi₂Te₃.", "With spin–orbit coupling a gap in r²SCAN is usually too narrow, so it needn't be nearer the real one than the gap without."], "caution": "Some of these results are doubtful; see the notes after them.", "values": {"refractive_index_at_long_wavelengths": 2.14, "electronic_permittivity": 4.59, "refractive_index_at_589_nm": 2.25, "abbe_number": null, "onset_of_direct_absorption_at_1_per_μm_eV": 3.46, "onset_above_band_gap_eV": 1.46, "onset_of_direct_absorption_at_10_per_μm_eV": 3.74, "direct_absorption_at_589_nm_per_μm": 0, "efficiency_of_an_ideal_solar_cell_0.5_μm_thick_by_direct_absorption_percent": 0.8}, "structure": {"cell": {"a": 8.269}, "sites": [["K", "8c", 0.25, 0.25, 0.25], ["Po", "4a", 0, 0, 0], ["Te", "4b", 0.5, 0.5, 0.5], ["O", "24e", 0.2661, 0, 0]], "relaxed_in": "r²SCAN", "starting_structure": "a guess, made by putting other elements into another crystal's structure, with its cell estimated from like compounds, by learned potentials and a fit to DFT's volumes"}, "ground_state": {"method": "r²SCAN", "program": "dft", "energy_above_hull_meV_per_atom": 0, "magnetic_order": "none"}, "notes_on_the_results": {"notes": ["Every transition is moved up by 0.96 eV, which makes the least direct gap 3.22 eV, as in HSE06. The band gap in HSE06 is 2.01 eV, and without phonons nothing is absorbed between the two.", "The transition across r²SCAN's least direct gap, at L, is forbidden or nearly so: its Kane energy 2|p|²/m is under 0.01 eV. The first transition at that point whose mean Kane energy is 1 eV or more lies 0.54 eV higher.", "Up to 10 eV, the mean ε₂, smoothed by 0.1 eV, has peaks of 6.5 at 4.2 eV and 5.6 at 6.7 eV.", "The index rises by 0.0918 from 656 to 486 nm, for an Abbe number of 13.6, which doesn't count, since with phonons the crystal would absorb some of that light across its indirect gap.", "Sunlight (AM1.5G) offers 14.4 mA/cm² above the band gap of 2.01 eV, of which a film 500 nm thick on a mirror, with no reflection at its front, absorbs 0.5 by direct transitions. With only the radiative loss of a perfect absorber with that gap, a film's efficiency would be 0.8%. With so indirect a gap a real film also absorbs with a phonon's help, as silicon does, and could be far more efficient.", "Spin–orbit coupling, which is left out, narrows the least direct gap by 0.26 eV, and may move the onsets by as much. A solar cell's efficiency could be far from this one."]}, "run_times": {"this_property": ["HSE06 single point (10 atoms, 4×4×4 k-mesh): 9 s on 16 vCPUs (AMD EPYC).", "r²SCAN single point with independent-particle optics, 2 runs (10 atoms, 5×5×5 k-mesh): 12 s (1 k-point for the optics, 15 empty bands) and 72 s (31 empty bands, k·p interpolation between the k-points) on 4 vCPUs (Intel Xeon).", "Together these used 8.0 vCPU-minutes."]}}